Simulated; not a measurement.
{"series": "Ir through sheets with one metal vacancy", "what_changes": "the sheet", "about": "These values are gathered from the members' own records, and the series may have further members that aren't given here. A pair of members is compared in the methods that have both. The methods disagree on it if two put it in opposite orders, each by more than any stated margin, and it's otherwise too close to tell if one is within that margin. Signs are counted likewise. A percentage is null where the mean size is within the margin. Agreement between methods doesn't show that they're right.", "quantities": [{"quantity": "the barrier for one neutral atom to pass through, from where it lands on the upper face (0 where it falls into the opening; a low one can hide a deep trap, as it leaves out the energy to get away), in eV", "methods_and_checks": ["Plane-wave PAW DFT in our DFT code, on a neutral, free-standing sheet. r²SCAN+rVV10 (in TaS₂ and NbS₂, rev-vdW-DF2) relaxed the minima and paths, which the learned potential PET-MAD-S 1.6 proposed, and the other functionals are single points at its structures. The barriers are unchecked, as we found no measured one for a metal's passage through a known opening. Against related measurements, mostly on supported sheets or bulk crystals, r²SCAN+rVV10 missed two of our marks. Taking a top under the free atom's energy plus 0.3 eV as passable, it gave 4 of 5 reported outcomes (3 of them inferred with DFT's help), but not the only one that was blocked, Au at bilayer silica. For K on graphene it gave a binding 46% (0.46 eV) stronger, and a height just over 7% lower, than those on graphite, against marks of 25% and 7%. It met our marks on 6 bond lengths in graphene's holes (1.2% off on average; 4 are EXAFS fits of N-doped carbon powders) and on adatoms' sites and magnetism (5 of 6 right, but not Co's site). The search can miss a lower path or minimum. A second one, with other random starts and twice the effort, moved 5 of 58 random cases' barriers by over 0.1 eV: one down by 0.4 eV (53%), and four up by 8 to 14%. Another learned potential led DFT to a barrier over 0.1 eV lower in 2 of 27 (by 4 to 5%), and to such a deeper minimum in 1 of 28 (by 7% of its binding). Cells about twice as large moved 10 barriers by 0.05 eV on average (1.5% of their mean, but 45% of the smallest), and their binding energies by up to 7%, though the cases that depend most on the k-mesh weren't among them. In 4 cases VASP, on the same structures, differed by up to 0.02 eV in the barrier (at most 8%) and up to 0.13 eV in the binding energy (29% of that one)."], "members": [{"member": "monolayer 1H-MoSe₂", "note": "A trap lies on the path, out of which the atom has to climb about 4.5 eV in r²SCAN+rVV10, more than the barrier from above. In r²SCAN+rVV10 the opening holds the atom 7.4 eV more tightly than the perfect sheet does, so getting away costs more than passing.", "r²SCAN+rVV10": 0.12, "HSE06+rVV10": 0.21, "rev-vdW-DF2": 0.12, "RPBE": 0.14}, {"member": "monolayer 1H-MoS₂", "note": "From above the atom relaxes as far as it does from below, so no barrier was found on the way in. What holds it back is the depth of its minimum. Another drop stopped further out, at a height of 2.3 Å and 3.8 eV higher in r²SCAN+rVV10, and the hop in from there wasn't climbed. In r²SCAN+rVV10 the opening holds the atom 7.5 eV more tightly than the perfect sheet does, so getting away costs more than passing.", "r²SCAN+rVV10": 0.0}, {"member": "monolayer 1H-MoTe₂", "note": "A trap lies on the path, out of which the atom has to climb about 4.8 eV in r²SCAN+rVV10, more than the barrier from above. In r²SCAN+rVV10 the opening holds the atom 6.3 eV more tightly than the perfect sheet does, so getting away costs more than passing.", "r²SCAN+rVV10": 0.59, "HSE06+rVV10": 0.66, "rev-vdW-DF2": 0.49, "RPBE": 0.53}, {"member": "monolayer 1H-TaS₂", "note": "A trap lies on the path, out of which the atom has to climb about 4.4 eV in rev-vdW-DF2, more than the barrier from above. In rev-vdW-DF2 the opening holds the atom 6.0 eV more tightly than the perfect sheet does, so getting away costs more than passing.", "rev-vdW-DF2": 0.01, "r²SCAN+rVV10": 0.02, "RPBE": 0.03}, {"member": "monolayer 1H-WSe₂", "note": "A trap lies on the path, out of which the atom has to climb about 4.5 eV in r²SCAN+rVV10, more than the barrier from above. On the way from below the atom meets a trap, out of which it has to climb about 4.5 eV in r²SCAN+rVV10, more than the barrier from that side. In r²SCAN+rVV10 the opening holds the atom 7.3 eV more tightly than the perfect sheet does, so getting away costs more than passing.", "r²SCAN+rVV10": 0.12, "HSE06+rVV10": 0.2, "rev-vdW-DF2": 0.11, "RPBE": 0.14}, {"member": "monolayer 1H-WS₂", "note": "In r²SCAN+rVV10 the opening holds the atom 7.4 eV more tightly than the perfect sheet does, so getting away costs more than passing.", "r²SCAN+rVV10": 0.17, "HSE06+rVV10": 0.19, "rev-vdW-DF2": 0.09, "RPBE": 0.13}, {"member": "monolayer 1T-PtSe₂", "note": "A trap lies on the path, out of which the atom has to climb about 3.8 eV in r²SCAN+rVV10, more than the barrier from above. On the way from below the atom meets a trap, out of which it has to climb about 3.9 eV in r²SCAN+rVV10, more than the barrier from that side. The highest hop stays outside the sheet, on one face, so the crossing itself is easier than the barrier. The finer k-mesh moved r²SCAN+rVV10's binding energy from 9.75 to 10.17 eV, so it probably depends on the cell's size too.", "r²SCAN+rVV10": 0.09, "HSE06+rVV10": 0.22, "rev-vdW-DF2": 0.06, "RPBE": 0.09}], "agreement": {"margin": 0.1, "all methods": {"on_each_member's_sign": {"agree": 3, "disagree": 0, "too_close_to_tell": 3}, "on_each_pair's_order": {"agree": 5, "disagree": 0, "too_close_to_tell": 10}}, "rev-vdW-DF2 against r²SCAN+rVV10": {"on_each_member's_sign": {"agree": 3, "disagree": 0, "too_close_to_tell": 3}, "on_each_pair's_order": {"agree": 5, "disagree": 0, "too_close_to_tell": 10}, "mean_difference": -0.0383, "mean_absolute_difference_as_percent_of_the_mean_size": 20.7, "mean_absolute_difference_in_changes_between_members_as_percent_of_their_mean_size": 23.6}, "RPBE against r²SCAN+rVV10": {"on_each_member's_sign": {"agree": 4, "disagree": 0, "too_close_to_tell": 2}, "on_each_pair's_order": {"agree": 5, "disagree": 0, "too_close_to_tell": 10}, "mean_difference": -0.00833, "mean_absolute_difference_as_percent_of_the_mean_size": 13.5, "mean_absolute_difference_in_changes_between_members_as_percent_of_their_mean_size": 19.1}, "HSE06+rVV10 against r²SCAN+rVV10": {"on_each_member's_sign": {"agree": 4, "disagree": 0, "too_close_to_tell": 1}, "on_each_pair's_order": {"agree": 4, "disagree": 0, "too_close_to_tell": 6}, "mean_difference": 0.078, "mean_absolute_difference_as_percent_of_the_mean_size": 35.8, "mean_absolute_difference_in_changes_between_members_as_percent_of_their_mean_size": 22.9}}}, {"quantity": "the atom's binding energy in the deepest minimum that was found at the opening with the sheet's atoms in their places, from the free atom (positive where it binds), in eV", "methods_and_checks": ["Plane-wave PAW DFT in our DFT code, on a neutral, free-standing sheet. r²SCAN+rVV10 (in TaS₂ and NbS₂, rev-vdW-DF2) relaxed the minima and paths, which the learned potential PET-MAD-S 1.6 proposed, and the other functionals are single points at its structures. The barriers are unchecked, as we found no measured one for a metal's passage through a known opening. Against related measurements, mostly on supported sheets or bulk crystals, r²SCAN+rVV10 missed two of our marks. Taking a top under the free atom's energy plus 0.3 eV as passable, it gave 4 of 5 reported outcomes (3 of them inferred with DFT's help), but not the only one that was blocked, Au at bilayer silica. For K on graphene it gave a binding 46% (0.46 eV) stronger, and a height just over 7% lower, than those on graphite, against marks of 25% and 7%. It met our marks on 6 bond lengths in graphene's holes (1.2% off on average; 4 are EXAFS fits of N-doped carbon powders) and on adatoms' sites and magnetism (5 of 6 right, but not Co's site). The search can miss a lower path or minimum. A second one, with other random starts and twice the effort, moved 5 of 58 random cases' barriers by over 0.1 eV: one down by 0.4 eV (53%), and four up by 8 to 14%. Another learned potential led DFT to a barrier over 0.1 eV lower in 2 of 27 (by 4 to 5%), and to such a deeper minimum in 1 of 28 (by 7% of its binding). Cells about twice as large moved 10 barriers by 0.05 eV on average (1.5% of their mean, but 45% of the smallest), and their binding energies by up to 7%, though the cases that depend most on the k-mesh weren't among them. In 4 cases VASP, on the same structures, differed by up to 0.02 eV in the barrier (at most 8%) and up to 0.13 eV in the binding energy (29% of that one)."], "members": [{"member": "monolayer 1H-MoSe₂", "r²SCAN+rVV10": 10.29, "HSE06+rVV10": 10.73, "rev-vdW-DF2": 10.24, "RPBE": 8.96}, {"member": "monolayer 1H-MoS₂", "r²SCAN+rVV10": 10.73, "HSE06+rVV10": 11.35, "rev-vdW-DF2": 10.58, "RPBE": 9.24}, {"member": "monolayer 1H-MoTe₂", "r²SCAN+rVV10": 9.76, "HSE06+rVV10": 10.08, "rev-vdW-DF2": 9.76, "RPBE": 8.55}, {"member": "monolayer 1H-TaS₂", "rev-vdW-DF2": 11.71, "r²SCAN+rVV10": 11.75, "RPBE": 10.57}, {"member": "monolayer 1H-WSe₂", "r²SCAN+rVV10": 9.84, "HSE06+rVV10": 10.34, "rev-vdW-DF2": 9.75, "RPBE": 8.46}, {"member": "monolayer 1H-WS₂", "r²SCAN+rVV10": 10.2, "HSE06+rVV10": 10.65, "rev-vdW-DF2": 10.09, "RPBE": 8.8}, {"member": "monolayer 1T-PtSe₂", "note": "The finer k-mesh moved r²SCAN+rVV10's binding energy from 9.75 to 10.17 eV, so it probably depends on the cell's size too.", "r²SCAN+rVV10": 10.17, "HSE06+rVV10": 10.26, "rev-vdW-DF2": 9.74, "RPBE": 8.62}], "agreement": {"margin": 0.1, "all methods": {"on_each_member's_sign": {"agree": 7, "disagree": 0}, "on_each_pair's_order": {"agree": 16, "disagree": 0, "too_close_to_tell": 5}}, "rev-vdW-DF2 against r²SCAN+rVV10": {"on_each_member's_sign": {"agree": 7, "disagree": 0}, "on_each_pair's_order": {"agree": 16, "disagree": 0, "too_close_to_tell": 5}, "mean_difference": -0.124, "mean_absolute_difference_as_percent_of_the_mean_size": 1.2, "mean_absolute_difference_in_changes_between_members_as_percent_of_their_mean_size": 19.9}, "RPBE against r²SCAN+rVV10": {"on_each_member's_sign": {"agree": 7, "disagree": 0}, "on_each_pair's_order": {"agree": 17, "disagree": 0, "too_close_to_tell": 4}, "mean_difference": -1.36, "mean_absolute_difference_as_percent_of_the_mean_size": 13.1, "mean_absolute_difference_in_changes_between_members_as_percent_of_their_mean_size": 22.1}, "HSE06+rVV10 against r²SCAN+rVV10": {"on_each_member's_sign": {"agree": 6, "disagree": 0}, "on_each_pair's_order": {"agree": 11, "disagree": 0, "too_close_to_tell": 4}, "mean_difference": 0.403, "mean_absolute_difference_as_percent_of_the_mean_size": 4.0, "mean_absolute_difference_in_changes_between_members_as_percent_of_their_mean_size": 51.4}}}]}